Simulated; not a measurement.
{"formula": "Sc4AsO2", "space_group": "Cccm", "property": "magnetic ground state among collinear orders", "method": {"name": "r²SCAN", "program": "dft", "known_error": "On metals with no moment on V to Ni or in an f shell in our tests, it told rightly whether a magnet has a net moment or is an antiferromagnet in 4 of 7, gave moments to 7 of 18 that have no magnetic order, and made weak magnets' moments several times too large. Its competing phases and elements may have used any of our builds. Put on one zero, their energies agreed within 0.13 meV per atom in nine of ten, but about one magnetic run in fifty ended in another state."}, "notes": ["The moments are spins alone, and a site's is that within a sphere whose radius is about 0.4 of its atom's shortest bond.", "A label such as Sc1 counts that element's sites, in the structure's order."], "caution": "Some of these results are doubtful; see the notes after them.", "structure": {"cell": {"a": 5.874, "b": 9.368, "c": 9.091}, "sites": [["Sc", "8k", 0.25, 0.25, 0.1672], ["Sc", "8l", 0.2239, 0.5823, 0], ["As", "4a", 0, 0, 0.25], ["O", "8l", 0.1198, 0.3737, 0]], "relaxed_in": "r²SCAN", "starting_structure": "a calculated one from the Alexandria database"}, "values": {"magnetic_order": "antiferromagnetic", "kind_of_order_is_decided_in_this_method": true, "net_moment_μB_per_formula_unit": 0.0, "site_moments_μB": {"Sc1": [0.1, -0.1]}, "list_of_orders": [{"order": "the ground state's order", "energy_meV_per_magnetic_atom": -11.0}, {"order": "parallel spins", "energy_meV_per_magnetic_atom": 0}]}, "ground_state": {"method": "r²SCAN", "program": "dft", "energy_above_hull_meV_per_atom": 110}, "notes_on_the_results": {"notes": ["By their coarse meshes of k-points, the list's energies can be several meV off.", "Spins are parallel out to 3.30 Å, and opposed in all of the Sc1–Sc1 pairs at 4.92 Å and in none at 5.41 Å. The spins form alternating (010) layers, 4.7 Å apart. Only some starts reach its moments, and DFT often gives such a metal moments that the real one lacks, so this one's may not be real.", "This is the lowest state found from seven collinear starts. The list's distances and energies, per magnetic atom, are from rougher runs with fewer k-points, on the structure relaxed from parallel spins. With the two compared states relaxed and with the full k-points, this state lies 10.6 meV per magnetic atom below parallel spins. Most of the moment lies outside the spheres of the atoms that count as magnetic, so these energies aren't couplings between those atoms' spins. The atoms that count as magnetic here are half of the Sc."]}}